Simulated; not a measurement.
{"material": "amorphous La₂Si₂O₇ on monolayer WSe₂", "family": "amorphous insulators on monolayer channels", "design": {"channel": "WSe2", "host": "Si", "guest": "La", "share": 0.5, "nitrogen": 0}, "what": "one periodic stack of amorphous La₂Si₂O₇ and monolayer WSe₂, with two interfaces", "formula": "La22W12H8O81Se24Si22", "method": "A stack is periodic, with one perfect trigonal prismatic sheet of 12 formula units between the two faces of a film of the insulator. The film was melted and quenched alone by the learned potential PET-MAD, with every mass set to 25 u, and four hydrogens on each face, which extra anions balance (two H₂O in an oxide). Restraints kept it within 21 Å, the anions apart, and each hydrogen on an anion near its face. That potential, with D3's dispersion, laid the sheet on the film and set the stack's height. Then r²SCAN+rVV10 relaxed its atoms for up to about eight steps at Γ, and r²SCAN at one other k-point lined up the sheet and the film's middle by the potentials at their atoms. The insulator's edges are medians over 6 cells of the glass alone, which PET-MAD quenched and r²SCAN relaxed. They are from PBE0 with 1/ε∞ of exact exchange, in one snapshot of PET-MAD's zero-point and 300 K vibrations. The sheet is cut from the 2H crystal, as r²SCAN+rVV10 relaxes that. Its edges are the free sheet's in HSE06, each moved as spin–orbit coupling moves r²SCAN's. The code is our DFT code, but for the crystal, the spin–orbit shifts and the glass's ε∞, which are VASP's.", "check_against_measurements": {"summary": "This method failed its check, against 20 barriers for holes by photoemission on MoS₂ and WS₂ of one or more layers. A change of insulator was 1.31 eV off (root mean square), where 0.5 was allowed and predicting no change gives 1.28. The values were 1.0 eV off, and the worst, one each of TiO₂ and ZnO, 2.5 eV. Three changes of channel on silica were 0.95 eV off, against 0.57. Six conduction edges by internal photoemission were from 0.4 eV too low to 1.4 eV too high. These figures are from before hydrogen was tethered to the anions in the melt. The channel's gap, which the barrier for electrons subtracts, is unchecked, as are the density, the permittivity and the bonds.", "properties": {}}, "caveats": ["The barriers rest on the dipoles of the film's faces, which the potential and the assumed amount of hydrogen set, and the standard errors leave that out. The potential feels no long-range field, and nothing keeps a film unpolarised. So a stack's barriers are for the film's middle, between faces whose own can differ by 2 eV. An insulator that is grown on a sheet may meet it quite differently, and its screening of the sheet's gap isn't included.", "A stack has a gap if r²SCAN gives it over 0.3 eV at its one k-point. The others are averaged in, and the mean is unsound if they are the majority.", "By our own rule, a cell is partly crystallised if its cations' strongest Bragg peak is over half a perfect crystal's. Glassy ones have 0.15 to 0.4 of it, and some lie between.", "The hybrid's gaps of these glasses can miss those of real films by about 2 eV either way. Silica's is 9.9 eV against a measured 8.9 (Afanas'ev and Stesmans, 2000).", "The quick quench leaves defects in some films, such as molecules of water, or silicon with under four anions."], "against_photoemission": "This very pair wasn't compared. In the check's SiO₂ on multilayer WSe₂, the insulator's conduction edge over the channel's valence edge is 0.41 eV below one group's measured value. This design may miss by another amount.", "this_stack": {"electron_barrier_ev": 2.369, "hole_barrier_ev": 2.616, "r2scan_gap_at_one_k_point_ev": 2.282}, "mean_of_all_stacks": {"electron_barrier_ev": 2.345, "hole_barrier_ev": 2.643, "percent_with_a_gap": 100.0}, "partly_crystallised": false, "strongest_bragg_peak_of_the_cations": 0.142, "closest_pair_across_without_hydrogen": {"atoms": "Se–O", "angstrom": 3.1}, "hydrogens_on_no_anion": 0, "oxygens_with_two_or_more_hydrogens": 1, "silicons_with_under_four_anions": 0, "quench_ps": 15.3, "structure_from_learned_potential": {"lattice_angstrom": [[11.424, 0.0, 0.0], [-5.712, 9.894, 0.0], [0.0, 0.0, 25.751]], "sites_fractional": [["W", 0.1626, 0.6645, 0.0598], ["Se", 0.8296, 0.3307, 0.9955], ["Se", 0.8297, 0.3327, 0.1246], ["W", 0.3306, 0.9982, 0.061], ["Se", 0.9972, 0.6663, 0.9947], ["Se", 0.9959, 0.6636, 0.1245], ["W", 0.1647, 0.1659, 0.0618], ["Se", 0.8311, 0.8326, 0.9955], ["Se", 0.8284, 0.8295, 0.1254], ["W", 0.3296, 0.4982, 0.0599], ["Se", 0.998, 0.1634, 0.998], ["Se", 0.9962, 0.1653, 0.1258], ["W", 0.4947, 0.8298, 0.0604], ["Se", 0.162, 0.497, 0.9951], ["Se", 0.1634, 0.4988, 0.1247], ["W", 0.4957, 0.3307, 0.0594], ["Se", 0.1636, 0.9993, 0.998], ["Se", 0.1628, 0.997, 0.1257], ["W", 0.6632, 0.6661, 0.0593], ["Se", 0.3286, 0.3306, 0.9956], ["Se", 0.3322, 0.3337, 0.1252], ["W", 0.8302, 0.9967, 0.0613], ["Se", 0.4955, 0.6645, 0.9951], ["Se", 0.4967, 0.6643, 0.1245], ["W", 0.6628, 0.1659, 0.0604], ["Se", 0.329, 0.8317, 0.9959], ["Se", 0.3288, 0.8302, 0.1251], ["W", 0.8308, 0.4986, 0.0591], ["Se", 0.4956, 0.1635, 0.9955], ["Se", 0.4969, 0.1662, 0.125], ["W", 0.9953, 0.8305, 0.0607], ["Se", 0.6631, 0.4985, 0.9946], ["Se", 0.6639, 0.499, 0.1221], ["W", 0.9965, 0.332, 0.0606], ["Se", 0.6635, 0.9973, 0.9974], ["Se", 0.662, 0.9977, 0.125], ["O", 0.2592, 0.9278, 0.7751], ["La", 0.238, 0.9392, 0.3479], ["La", 0.8172, 0.9876, 0.6396], ["Si", 0.0708, 0.8809, 0.5652], ["O", 0.4943, 0.7377, 0.3001], ["Si", 0.9518, 0.98, 0.381], ["O", 0.6093, 0.9761, 0.7829], ["O", 0.1794, 0.6605, 0.5355], ["O", 0.2041, 0.3865, 0.3617], ["O", 0.9385, 0.8466, 0.6058], ["Si", 0.3623, 0.4742, 0.378], ["O", 0.0289, 0.0781, 0.6904], ["O", 0.475, 0.0671, 0.5228], ["O", 0.4946, 0.0669, 0.325], ["O", 0.7304, 0.4451, 0.857], ["O", 0.7226, 0.1619, 0.3792], ["O", 0.3949, 0.8126, 0.4803], ["O", 0.8664, 0.1988, 0.6638], ["Si", 0.6805, 0.8825, 0.7843], ["O", 0.4844, 0.0481, 0.4241], ["O", 0.2146, 0.3893, 0.7754], ["O", 0.7769, 0.2561, 0.8137], ["Si", 0.0706, 0.2582, 0.338], ["O", 0.8884, 0.4869, 0.4851], ["Si", 0.9324, 0.7866, 0.3051], ["O", 0.8152, 0.8933, 0.4153], ["La", 0.0698, 0.1627, 0.4903], ["O", 0.0695, 0.9623, 0.4077], ["O", 0.0814, 0.8392, 0.2853], ["La", 0.637, 0.8374, 0.4793], ["O", 0.7448, 0.9075, 0.8417], ["Si", 0.2407, 0.6592, 0.6591], ["La", 0.0251, 0.3947, 0.8187], ["O", 0.0777, 0.4014, 0.4866], ["O", 0.9521, 0.2853, 0.3196], ["O", 0.9969, 0.7328, 0.5362], ["La", 0.6833, 0.0581, 0.8739], ["O", 0.9251, 0.1364, 0.5573], ["O", 0.3011, 0.7808, 0.3518], ["O", 0.5678, 0.7278, 0.772], ["O", 0.9625, 0.1752, 0.7702], ["Si", 0.3384, 0.3599, 0.7739], ["O", 0.1367, 0.6372, 0.8192], ["O", 0.2863, 0.4096, 0.6315], ["O", 0.3886, 0.4157, 0.4327], ["O", 0.2811, 0.6011, 0.7095], ["La", 0.6415, 0.5523, 0.8109], ["O", 0.1202, 0.5267, 0.6283], ["O", 0.2544, 0.7994, 0.6783], ["La", 0.4529, 0.9509, 0.616], ["O", 0.7405, 0.3857, 0.6823], ["O", 0.1161, 0.2033, 0.2879], ["La", 0.6805, 0.2656, 0.4726], ["O", 0.4715, 0.4765, 0.3379], ["La", 0.7076, 0.1655, 0.7229], ["O", 0.4032, 0.6317, 0.3908], ["O", 0.2952, 0.1805, 0.6363], ["La", 0.9332, 0.5209, 0.5842], ["O", 0.7993, 0.7066, 0.2697], ["O", 0.6628, 0.9802, 0.5666], ["O", 0.441, 0.8724, 0.8661], ["O", 0.4871, 0.3909, 0.5949], ["O", 0.2, 0.9194, 0.5997], ["Si", 0.7904, 0.7408, 0.5799], ["O", 0.9516, 0.6155, 0.6631], ["Si", 0.7808, 0.1234, 0.5418], ["O", 0.9249, 0.3848, 0.4047], ["O", 0.3166, 0.1585, 0.3164], ["Si", 0.4243, 0.7563, 0.3501], ["Si", 0.5489, 0.4545, 0.4387], ["O", 0.5956, 0.9131, 0.673], ["O", 0.8019, 0.9282, 0.7401], ["O", 0.5083, 0.594, 0.5345], ["La", 0.6598, 0.7073, 0.337], ["La", 0.0231, 0.7648, 0.8166], ["La", 0.5491, 0.3108, 0.3145], ["O", 0.9562, 0.4349, 0.7337], ["O", 0.0378, 0.9664, 0.7759], ["O", 0.9217, 0.2417, 0.8898], ["La", 0.344, 0.1172, 0.8287], ["O", 0.238, 0.8853, 0.4677], ["Si", 0.3159, 0.302, 0.6011], ["Si", 0.6665, 0.3004, 0.8303], ["O", 0.5819, 0.291, 0.7774], ["Si", 0.0072, 0.4726, 0.4553], ["O", 0.7308, 0.576, 0.5687], ["Si", 0.4048, 0.9665, 0.4766], ["O", 0.5867, 0.3569, 0.4067], ["O", 0.6501, 0.6155, 0.4308], ["O", 0.0775, 0.9874, 0.5223], ["O", 0.6872, 0.7388, 0.6224], ["O", 0.7541, 0.0925, 0.4792], ["O", 0.7728, 0.3694, 0.3197], ["Si", 0.8753, 0.5114, 0.7106], ["Si", 0.5679, 0.0399, 0.3716], ["La", 0.3416, 0.7805, 0.7816], ["O", 0.8226, 0.7298, 0.8551], ["O", 0.631, 0.4712, 0.2427], ["La", 0.5113, 0.3093, 0.6887], ["Si", 0.57, 0.4996, 0.5494], ["La", 0.5093, 0.6692, 0.6818], ["O", 0.5594, 0.893, 0.3798], ["O", 0.7876, 0.8006, 0.5228], ["O", 0.2518, 0.2916, 0.5441], ["Si", 0.2204, 0.7345, 0.4814], ["O", 0.772, 0.2591, 0.5536], ["O", 0.3689, 0.7035, 0.6173], ["La", 0.0869, 0.3349, 0.6914], ["La", 0.1923, 0.9839, 0.6923], ["O", 0.1694, 0.9385, 0.8771], ["La", 0.9086, 0.7407, 0.4529], ["O", 0.482, 0.099, 0.681], ["O", 0.4027, 0.3647, 0.8307], ["O", 0.9195, 0.9294, 0.3206], ["O", 0.5578, 0.1756, 0.8667], ["O", 0.5687, 0.412, 0.4987], ["O", 0.1217, 0.6299, 0.4373], ["O", 0.0064, 0.1441, 0.3845], ["Si", 0.9667, 0.0432, 0.75], ["La", 0.2701, 0.5218, 0.5536], ["O", 0.8945, 0.7115, 0.3618], ["O", 0.3025, 0.2114, 0.7487], ["Si", 0.8425, 0.3062, 0.3523], ["O", 0.8388, 0.5876, 0.7567], ["O", 0.4661, 0.4683, 0.7361], ["H", 0.711, 0.5658, 0.2501], ["H", 0.2502, 0.1815, 0.3036], ["H", 0.6219, 0.4657, 0.2051], ["H", 0.0469, 0.1164, 0.2751], ["H", 0.8088, 0.8087, 0.8563], ["H", 0.143, 0.9433, 0.9122], ["H", 0.3812, 0.8365, 0.8956], ["H", 0.9732, 0.2312, 0.9172]]}, "structure_after_r2scan": {"lattice_angstrom": [[11.424, 0.0, 0.0], [-5.712, 9.894, 0.0], [0.0, 0.0, 25.751]], "sites_fractional": [["W", 0.1467, 0.6729, 0.0649], ["Se", 0.8145, 0.3388, 0.9992], ["Se", 0.8134, 0.3402, 0.13], ["W", 0.3146, 0.0054, 0.0657], ["Se", 0.9811, 0.6736, 0.9994], ["Se", 0.9794, 0.6711, 0.1299], ["W", 0.1483, 0.1734, 0.0667], ["Se", 0.8152, 0.8404, 0.9995], ["Se", 0.8125, 0.8375, 0.1304], ["W", 0.3142, 0.5058, 0.0648], ["Se", 0.9824, 0.1718, 0.0022], ["Se", 0.9799, 0.1726, 0.131], ["W", 0.4783, 0.8374, 0.065], ["Se", 0.1461, 0.5051, 0.0002], ["Se", 0.1473, 0.506, 0.1297], ["W", 0.4789, 0.338, 0.0641], ["Se", 0.1472, 0.0067, 0.0022], ["Se", 0.1466, 0.0043, 0.1308], ["W", 0.647, 0.6747, 0.0637], ["Se", 0.3119, 0.3379, 1.0], ["Se", 0.3159, 0.3411, 0.1304], ["W", 0.8148, 0.0047, 0.0658], ["Se", 0.479, 0.6723, 0.9992], ["Se", 0.4807, 0.6724, 0.1297], ["W", 0.6475, 0.1746, 0.0649], ["Se", 0.3129, 0.8393, 0.0001], ["Se", 0.3132, 0.8379, 0.1304], ["W", 0.8152, 0.5056, 0.0638], ["Se", 0.4793, 0.1713, 0.9998], ["Se", 0.4811, 0.1738, 0.13], ["W", 0.9789, 0.8378, 0.0654], ["Se", 0.6468, 0.5058, 0.9991], ["Se", 0.6475, 0.5072, 0.1266], ["W", 0.9793, 0.3387, 0.0653], ["Se", 0.6474, 0.0055, 0.0015], ["Se", 0.6462, 0.0057, 0.1295], ["O", 0.2634, 0.9248, 0.7748], ["La", 0.2421, 0.9318, 0.3486], ["La", 0.826, 0.9889, 0.6383], ["Si", 0.0809, 0.8842, 0.562], ["O", 0.4996, 0.731, 0.298], ["Si", 0.953, 0.9707, 0.3792], ["O", 0.613, 0.9737, 0.7823], ["O", 0.1794, 0.6564, 0.5349], ["O", 0.2068, 0.3806, 0.3585], ["O", 0.9469, 0.846, 0.6023], ["Si", 0.3643, 0.4668, 0.3758], ["O", 0.0357, 0.0786, 0.6891], ["O", 0.4833, 0.0645, 0.5215], ["O", 0.4978, 0.0604, 0.3242], ["O", 0.734, 0.4419, 0.8575], ["O", 0.7271, 0.155, 0.378], ["O", 0.3952, 0.8069, 0.4804], ["O", 0.8719, 0.1983, 0.6637], ["Si", 0.6874, 0.8828, 0.7834], ["O", 0.4898, 0.0414, 0.4232], ["O", 0.2208, 0.3928, 0.775], ["O", 0.7781, 0.2516, 0.8142], ["Si", 0.0728, 0.25, 0.3365], ["O", 0.8899, 0.4846, 0.4839], ["Si", 0.9394, 0.7842, 0.3015], ["O", 0.8133, 0.8835, 0.4114], ["La", 0.0745, 0.1645, 0.4893], ["O", 0.0669, 0.9471, 0.406], ["O", 0.0903, 0.8375, 0.2842], ["La", 0.6425, 0.8381, 0.478], ["O", 0.7524, 0.9094, 0.8407], ["Si", 0.2478, 0.6595, 0.6579], ["La", 0.0262, 0.3925, 0.8184], ["O", 0.0837, 0.4031, 0.4843], ["O", 0.9546, 0.2788, 0.3192], ["O", 0.0086, 0.7383, 0.531], ["La", 0.684, 0.0537, 0.8731], ["O", 0.9327, 0.1386, 0.5577], ["O", 0.3043, 0.7725, 0.3488], ["O", 0.5761, 0.7273, 0.7711], ["O", 0.9712, 0.1763, 0.7699], ["Si", 0.3436, 0.3618, 0.7732], ["O", 0.1399, 0.6354, 0.8188], ["O", 0.2919, 0.4113, 0.6305], ["O", 0.3886, 0.4069, 0.4305], ["O", 0.2903, 0.6029, 0.7083], ["La", 0.6476, 0.5511, 0.8103], ["O", 0.1256, 0.5269, 0.6279], ["O", 0.2598, 0.7991, 0.6772], ["La", 0.4614, 0.9515, 0.6149], ["O", 0.745, 0.3873, 0.6808], ["O", 0.115, 0.1938, 0.2858], ["La", 0.6844, 0.2607, 0.4714], ["O", 0.4723, 0.4669, 0.3356], ["La", 0.7124, 0.1657, 0.7225], ["O", 0.4061, 0.6243, 0.3884], ["O", 0.3022, 0.1823, 0.6346], ["La", 0.9392, 0.5234, 0.5839], ["O", 0.811, 0.7096, 0.2635], ["O", 0.6698, 0.979, 0.5646], ["O", 0.4437, 0.8676, 0.8668], ["O", 0.4953, 0.3972, 0.5945], ["O", 0.2084, 0.9184, 0.5973], ["Si", 0.7979, 0.7434, 0.5768], ["O", 0.9573, 0.617, 0.6626], ["Si", 0.7884, 0.1233, 0.5408], ["O", 0.9248, 0.3819, 0.4038], ["O", 0.3155, 0.1496, 0.3161], ["Si", 0.4285, 0.7493, 0.348], ["Si", 0.5488, 0.4455, 0.4369], ["O", 0.6036, 0.9137, 0.672], ["O", 0.8085, 0.9303, 0.7388], ["O", 0.5157, 0.5964, 0.5315], ["La", 0.663, 0.6957, 0.3326], ["La", 0.03, 0.7668, 0.8162], ["La", 0.5487, 0.3005, 0.3136], ["O", 0.9586, 0.4343, 0.7335], ["O", 0.0444, 0.9669, 0.7749], ["O", 0.9244, 0.2361, 0.8912], ["La", 0.3461, 0.1167, 0.8272], ["O", 0.2442, 0.8866, 0.4666], ["Si", 0.3232, 0.3049, 0.5998], ["Si", 0.6683, 0.2973, 0.8305], ["O", 0.5868, 0.2909, 0.777], ["Si", 0.0095, 0.4717, 0.454], ["O", 0.7389, 0.5791, 0.5646], ["Si", 0.41, 0.9626, 0.476], ["O", 0.5835, 0.3443, 0.4055], ["O", 0.6517, 0.6051, 0.4269], ["O", 0.0915, 0.997, 0.5218], ["O", 0.6952, 0.7408, 0.6197], ["O", 0.7665, 0.0929, 0.4779], ["O", 0.7728, 0.3609, 0.3185], ["Si", 0.8791, 0.5119, 0.7098], ["Si", 0.5722, 0.0336, 0.3705], ["La", 0.3461, 0.777, 0.7808], ["O", 0.8289, 0.7301, 0.8556], ["O", 0.6418, 0.4732, 0.246], ["La", 0.5151, 0.3092, 0.6879], ["Si", 0.5764, 0.501, 0.5472], ["La", 0.5183, 0.6709, 0.6804], ["O", 0.5617, 0.8859, 0.3781], ["O", 0.7963, 0.8032, 0.5195], ["O", 0.2607, 0.2966, 0.5426], ["Si", 0.2193, 0.7336, 0.4814], ["O", 0.7771, 0.2577, 0.5522], ["O", 0.3755, 0.7046, 0.6159], ["La", 0.0933, 0.3357, 0.6907], ["La", 0.1987, 0.9832, 0.6903], ["O", 0.1739, 0.942, 0.8788], ["La", 0.9041, 0.7259, 0.4497], ["O", 0.4862, 0.0982, 0.6806], ["O", 0.4078, 0.3655, 0.8301], ["O", 0.9252, 0.9251, 0.3181], ["O", 0.558, 0.1726, 0.8666], ["O", 0.5708, 0.4084, 0.4974], ["O", 0.1206, 0.6312, 0.4365], ["O", 0.012, 0.1361, 0.3832], ["Si", 0.9738, 0.044, 0.7489], ["La", 0.2777, 0.5239, 0.5519], ["O", 0.8919, 0.702, 0.3568], ["O", 0.3057, 0.2131, 0.7477], ["Si", 0.8449, 0.3004, 0.3515], ["O", 0.8428, 0.5884, 0.7558], ["O", 0.4719, 0.4692, 0.7354], ["H", 0.7261, 0.5697, 0.2498], ["H", 0.2494, 0.171, 0.3018], ["H", 0.6023, 0.4747, 0.213], ["H", 0.0464, 0.1039, 0.2751], ["H", 0.815, 0.8087, 0.8561], ["H", 0.1325, 0.9511, 0.9099], ["H", 0.3766, 0.8409, 0.8937], ["H", 0.9804, 0.2094, 0.9097]]}, "definitions": "The barrier for holes is the channel's valence edge less the insulator's, and that for electrons is the insulator's conduction edge less the channel's. By our own rule, the glass's valence edge passes over one filled level for every 20 anions, which in oxides usually puts it 0.2 to 0.7 eV under the highest, and with nitrogen can put it further. Its conduction edge passes over up to as many empty levels that are spread over fewer than ten atoms.", "run_times": ["r²SCAN and HSE06 on the channel in our DFT code, 2 runs (3 to 12 atoms): 24 to 45 s each on 16 vCPUs (AMD EPYC, Intel Xeon).", "melt, quench and vibrations of the glass with PET-MAD, 6 runs (99 atoms): 2,179 to 2,580 s each on 4 vCPUs (AMD EPYC).", "r²SCAN relaxation of the glass in our DFT code, 6 runs (99 atoms): 121 to 336 s each on 16 vCPUs (AMD EPYC, Intel Xeon).", "levels of the glass in our DFT code, once with HSE06 and twice with dielectric-dependent PBE0, 6 runs (99 atoms): 197 to 767 s each on 16 vCPUs (AMD EPYC, Intel Xeon).", "melt and quench of the film with PET-MAD, 16 runs (133 atoms): 1,903 to 3,085 s each on 4 vCPUs (AMD EPYC).", "relaxation of the sheet on the film with PET-MAD and D3, 16 runs (169 atoms): 377 to 664 s each on 4 vCPUs (AMD EPYC).", "r²SCAN+rVV10 relaxation of the stack in our DFT code, 16 runs (169 atoms): 89 to 166 s each on 16 vCPUs (AMD EPYC, Intel Xeon)."]}